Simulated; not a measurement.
{"formula": "KMnBr3", "space_group": "Pnma", "property": "electronic permittivity and Born charges", "method": {"name": "HSE06 perturbation theory, with the ions held, on the structure from r²SCAN+U+rVV10 (U = 1.7 eV on Mn), in its magnetic order", "program": "dft", "known_error": "In our tests of HSE06 on 15 magnetic insulators, beside four in which it gave no value or didn't finish, the electronic permittivity was typically 6% from the measured one, and no crystal's mean error was much over 10%, except in two compounds of Eu, whose values were 20 and 51% too high."}, "notes": ["The indices and the reflectance, at normal incidence, hold well below the gap and above the vibrations, and the polarisability is by Clausius and Mossotti's relation. A single permittivity is a mean over directions, and the single index and the reflectance follow from the mean electronic permittivity. The principal indices are listed lowest first, and the birefringence is their spread.", "Tensors have x along a and y in the plane of a and b, and a Born tensor is that of the atom at its site's listed position, with a row for each direction of the field. An element's sites are numbered in the structure's order.", "The structure's stability wasn't tested in HSE06.", "The remaining notes are on the crystal's structure and ground state.", "In our tests on five chlorides and bromides, the gap in r²SCAN with a U was up to 1.5 eV too narrow.", "r²SCAN+U+rVV10 can choose the wrong magnetic order, or give one to a crystal that really has none."], "caution": "Some of these results are doubtful; see the notes after them.", "structure": {"cell": {"a": 9.228, "b": 4.044, "c": 15.025}, "sites": [["K", "4c", 0.0662, 0.25, 0.1754], ["Mn", "4c", 0.3347, 0.25, 0.9445], ["Br", "4c", 0.2145, 0.25, 0.7892], ["Br", "4c", 0.3315, 0.25, 0.5078], ["Br", "4c", 0.4774, 0.25, 0.1033]], "relaxed_in": "r²SCAN+U+rVV10 (U = 1.7 eV on Mn)", "starting_structure": "a calculated one from the Materials Project"}, "values": {"electronic_permittivity": 3.32, "refractive_index": 1.82, "principal_refractive_indices": [1.802, 1.812, 1.851], "birefringence": 0.049, "reflectance_below_the_gap": 0.085, "electronic_polarisability_Å3_per_formula_unit": 14.6, "electronic_permittivity_tensor": [[3.28, 0, 0], [0, 3.43, 0], [0, 0, 3.25]], "born_charges_e": [{"site": "K", "mean": 1.27, "tensor": [[1.33, 0, -0.05], [0, 1.1, 0], [0.09, 0, 1.37]]}, {"site": "Mn", "mean": 2.31, "tensor": [[2.11, 0, 0.25], [0, 2.73, 0], [0.27, 0, 2.08]]}, {"site": "Br1", "mean": -1.15, "tensor": [[-1.13, 0, -0.22], [0, -0.91, 0], [-0.23, 0, -1.41]]}, {"site": "Br2", "mean": -1.23, "tensor": [[-1.14, 0, -0.28], [0, -1.6, 0], [-0.23, 0, -0.94]]}, {"site": "Br3", "mean": -1.2, "tensor": [[-1.18, 0, -0.16], [0, -1.32, 0], [-0.15, 0, -1.1]]}]}, "ground_state": {"method": "r²SCAN+U+rVV10", "program": "dft", "energy_above_hull_meV_per_atom": 0, "magnetic_order": "antiferromagnetic"}, "notes_on_the_results": {"notes": ["Those differ slightly, which adds to the error of any difference between the runs, and can by itself fail a check.", "The field's first k-mesh was too coarse, so HSE06's response is from a finer one.", "The remaining notes are on the crystal's structure and ground state.", "Learned potentials relaxed some other structures of this formula and put them higher, and DFT didn't calculate them, so one may still be lower."]}, "run_times": {"this_property": ["HSE06 single point (20 atoms, 6 k-points, spin-polarised): 27 s on 16 vCPUs (AMD EPYC).", "HSE06 DFPT permittivity and Born charges with their ground state (20 atoms, 6 k-points, spin-polarised): 21 min on 32 vCPUs (AMD EPYC).", "PBEsol+U single point (20 atoms, 16 k-points, spin-polarised): 16 s on 4 vCPUs (AMD EPYC).", "PBEsol+U single point (20 atoms, 72 k-points, spin-polarised): 9 s on 16 vCPUs (AMD EPYC).", "PBEsol+U single point with band energies, 4 runs (20 atoms, 72 k-points, spin-polarised): from 15 s (bands at 10 k-points) to 25 s (bands at 49 k-points) on 16 vCPUs, summing to 81 s.", "PBEsol+U DFPT permittivity and Born charges with their ground state (20 atoms, 6 k-points, spin-polarised): 71 s on 16 vCPUs (AMD EPYC).", "PBEsol+U DFPT permittivity and Born charges with their ground state (20 atoms, 16 k-points, further k-points of its own for the field's response, spin-polarised): 60 s on 16 vCPUs (AMD EPYC).", "HSE06 DFPT permittivity and Born charges with their ground state (20 atoms, 24 k-points, further k-points of its own for the field's response, spin-polarised): 11 min on 32 vCPUs (AMD EPYC).", "Together these used 18 vCPU-hours."]}}